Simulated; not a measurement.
{"formula": "Sc2P3N7", "space_group": "P-42_1m", "property": "electric field gradients and quadrupole couplings", "method": {"name": "r²SCAN", "program": "dft", "known_error": "In our tests on 74 crystals, 83 quadrupole couplings of various elements lay typically 10% from the measured ones, and within 25% four times in five, though small ones can be far off."}, "notes": ["The gradients are for atoms at rest. Vzz is the tensor's principal value of largest size. A coupling is the size of eQVzz/h, for the isotope's tabulated quadrupole moment Q (Stone, IAEA, INDC(NDS)-0833, 2021). A site's number counts its element's sites in the structure's order.", "The remaining notes are on the crystal's structure and ground state.", "The gap in r²SCAN is typically 20 to 30% too narrow, by our tests."], "caution": "Some of these results are doubtful; see the notes after them.", "structure": {"cell": {"a": 7.218, "c": 4.793}, "sites": [["Sc", "4e", 0.1567, 0.6567, 0.4794], ["P", "2a", 0, 0, 0], ["P", "4e", 0.3562, 0.8562, 0.0384], ["N", "2c", 0, 0.5, 0.8105], ["N", "4e", 0.359, 0.859, 0.7095], ["N", "8f", 0.0901, 0.1597, 0.801]], "relaxed_in": "r²SCAN", "starting_structure": "a guess, made by putting other elements into another crystal's structure, and relaxing or resizing it with learned potentials"}, "values": {"sites": {"Sc": {"Vzz_1e21_V_per_m2": -4.16, "asymmetry": 0.02, "Vzz_axis": "at 35° to its shortest bond (to N)", "isotope": "45Sc", "quadrupole_coupling_size_MHz": 22.1, "highest_NQR_line_MHz": 4.74}, "P1": {"Vzz_1e21_V_per_m2": 1.77, "asymmetry": 0.0}, "P2": {"Vzz_1e21_V_per_m2": -4.01, "asymmetry": 0.21}, "N1": {"Vzz_1e21_V_per_m2": 3.6, "asymmetry": 0.74, "isotope": "14N", "quadrupole_coupling_size_MHz": 1.78, "highest_NQR_line_MHz": 1.67}, "N2": {"Vzz_1e21_V_per_m2": 2.8, "asymmetry": 0.44, "isotope": "14N", "quadrupole_coupling_size_MHz": 1.39, "highest_NQR_line_MHz": 1.19}, "N3": {"Vzz_1e21_V_per_m2": 4.46, "asymmetry": 0.82, "isotope": "14N", "quadrupole_coupling_size_MHz": 2.2, "highest_NQR_line_MHz": 2.1}}}, "ground_state": {"method": "r²SCAN", "program": "dft", "energy_above_hull_meV_per_atom": 0, "magnetic_order": "none"}, "notes_on_the_results": {"notes": ["Among the atoms of Sc, Vzz lies along 4 different directions.", "Where the asymmetry is near 1, Vzz's sign and axis say little."]}, "run_times": {"this_property": ["r²SCAN single point with electric field gradients (24 atoms, 144 k-points): 15 s on 4 vCPUs (AMD EPYC)."]}}